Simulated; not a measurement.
{"material": "amorphous SrTiO₃", "nominal_atomic_percent": {"O": 60.0, "Sr": 20.0, "Ti": 20.0}, "how_its_cells_were_made": "The learned potential PET-MAD-S 1.6 cooled 6 melts of about 100 atoms (starting temperature 3400 to 4200 K) at 75 to 93 K/ps, with its pressure corrected to DFT's, to 45% of their starting temperature, and then to 300 K in a few ps. VASP, in r²SCAN+rVV10 without spin, then relaxed each glass's atoms and volume at 0 K. Springs kept the hot anions from pairing. So fast a quench leaves more disorder than a real glass has, and the composition may really crystallise or unmix.", "cell": "Number 3 of 6. One cell's values scatter about the glass's.", "atoms_in_the_cell": {"O": 60, "Sr": 20, "Ti": 20}, "structure": {"method": "A learned potential's quench, last relaxed in r²SCAN+rVV10 by our DFT code.", "cubic_cell_side_angstrom": 11.251, "positions_angstrom": {"O": [[4.34, 5.07, 3.01], [8.59, 7.59, 9.03], [2.01, 5.16, 10.21], [10.82, 10.59, 1.49], [10.12, 0.04, 9.79], [0.57, 10.8, 6.6], [5.63, 1.36, 7.29], [7.37, 1.65, 9.72], [7.89, 9.91, 10.81], [0.87, 2.12, 3.85], [6.04, 7.15, 7.64], [3.46, 2.81, 4.21], [3.66, 7.55, 9.43], [7.36, 6.88, 0.77], [7.63, 5.37, 3.34], [2.57, 11.08, 4.66], [4.5, 0.81, 2.53], [1.36, 1.61, 1.0], [8.53, 10.84, 5.67], [5.25, 9.25, 1.06], [10.9, 11.08, 4.18], [9.65, 6.93, 2.65], [5.6, 5.41, 9.99], [7.86, 3.61, 6.86], [1.57, 4.42, 1.59], [10.09, 2.0, 2.02], [1.82, 2.09, 6.32], [3.58, 2.99, 11.07], [7.3, 8.09, 3.93], [1.75, 8.61, 4.95], [9.72, 4.86, 0.75], [7.47, 10.14, 8.35], [1.57, 10.3, 10.22], [1.29, 6.02, 3.75], [2.97, 4.86, 5.56], [3.28, 1.19, 8.82], [5.73, 5.13, 5.81], [5.14, 10.59, 9.71], [10.12, 4.85, 8.07], [1.24, 7.17, 1.2], [8.56, 5.9, 5.72], [4.21, 10.23, 6.85], [4.92, 9.76, 3.87], [3.88, 7.4, 5.95], [3.21, 7.58, 3.11], [1.33, 6.74, 6.82], [9.89, 8.37, 4.99], [6.0, 0.72, 0.57], [3.77, 6.34, 0.7], [2.31, 9.98, 2.24], [10.01, 9.39, 7.57], [3.84, 5.0, 8.18], [7.33, 10.81, 2.71], [10.28, 2.14, 7.17], [7.28, 3.87, 0.84], [0.23, 4.21, 5.63], [6.18, 3.11, 4.3], [0.56, 2.98, 10.05], [10.39, 8.7, 10.63], [9.06, 3.39, 4.68]], "Sr": [[11.01, 6.32, 10.74], [8.63, 1.16, 3.78], [3.38, 0.53, 0.14], [10.22, 7.05, 7.05], [8.5, 8.99, 1.6], [8.07, 1.14, 7.51], [5.14, 3.05, 9.14], [10.75, 4.4, 3.03], [6.33, 9.06, 6.04], [2.29, 8.96, 7.49], [9.36, 2.6, 11.0], [5.24, 2.99, 1.72], [7.64, 5.47, 8.47], [4.69, 0.9, 4.95], [6.16, 8.08, 10.06], [0.81, 1.04, 8.55], [1.47, 4.46, 7.93], [0.25, 8.52, 3.0], [5.52, 7.18, 2.52], [2.96, 8.64, 0.29]], "Ti": [[6.77, 0.05, 10.36], [8.07, 5.35, 1.41], [3.83, 5.88, 10.07], [2.17, 6.79, 5.21], [7.49, 4.26, 5.07], [4.71, 6.16, 6.99], [9.85, 3.73, 6.58], [1.1, 0.58, 5.2], [0.28, 0.99, 2.25], [10.1, 10.03, 5.79], [8.93, 9.37, 9.13], [11.13, 10.3, 10.9], [4.58, 0.17, 8.13], [5.63, 10.69, 2.17], [3.1, 9.4, 3.72], [8.61, 6.97, 4.15], [2.39, 6.09, 2.05], [1.83, 3.5, 11.24], [1.79, 3.31, 5.02], [4.52, 4.26, 4.54]]}}, "density": {"method": "The volume that VASP's r²SCAN+rVV10 gave after the learned potential's quench.", "known_error": "It was 4% from the measured density (root mean square) in 45 oxide glasses and dense films.", "g_per_cm3": 4.28}, "thermal_conductivity": {"method": "Calculated by the harmonic theory of Allen and Feldman, in r²SCAN+rVV10 without spin, by our plane-wave PAW DFT code. That relaxed the cell's atoms again at its volume, to 0.003 eV/Å, and found its force constants by perturbation theory, at 500 eV and Γ. They were interpolated to 4×4×4 wavevectors, with the long-ranged forces of the Born charges. A mode's diffusivity sums its couplings to the others by the heat flux, and we gave that sum's delta function a Gaussian's standard deviation of 0.98 meV, which is four spacings of the lower half of the modes. The modes have Bose–Einstein statistics, and the structure is frozen at every temperature. Anharmonicity, the long free paths of sound waves, any electrons' heat and a film's interfaces are left out.", "known_error": "It usually reads low, and it failed its check on films. For about 55 bulk oxide glasses at room temperature, it gave a median 0.8 of the measured value, and 0.65 to 1.1 for eight in ten. About a quarter of those were measured as diffusivities, which we multiplied by our own heat capacities. For 19 oxide and nitride films the median was 0.8 too, but that range was 0.5 to 1.6, and it predicted the changes between one laboratory's films no better than assuming none. In–Zn and In–Ga–Zn oxides read 0.45 to 0.75, and no oxide of Hf or Zr could be checked. Other temperatures are nearly unchecked, and the cold values can be much lower still, as Si₃N₄'s was at 100 K.", "cautions": ["Some of these results are doubtful; see the notes after them."], "at_300_k_w_per_m_k": 0.759, "along_x_y_and_z_at_300_k_w_per_m_k": [0.769, 0.766, 0.741], "by_temperature_w_per_m_k": {"100 K": 0.433, "150 K": 0.565, "200 K": 0.654, "250 K": 0.715, "300 K": 0.759, "400 K": 0.813, "500 K": 0.844, "600 K": 0.862}, "notes_on_the_results": {"cautions": ["In this cell, some interpolated modes away from Γ are imaginary, and are left out."]}}, "dielectric_response": {"method": "Perturbation theory in r²SCAN+rVV10 by our DFT code, on a shifted 2×2×2 mesh, with the ions' part from the harmonic modes at Γ. One soft mode can dominate that part in a cell.", "known_error": "These weren't themselves checked against measurements. In 356 oxide cells both constants were a median 2% above those of a method in VASP, whose static constant erred by about 25% against measured oxides. That one was 1.6 to 1.8 times too high for five of nine films with much La or Zr, and only 0.4 to 0.6 of the four highest measured constants, those of Nb₂O₅, SrTa₂O₆, LaLuO₃ and a bismuth borate.", "electronic_dielectric_constant": 3.87, "static_dielectric_constant": 17.4, "mean_born_charges_e": {"O": -2.24, "Sr": 2.58, "Ti": 4.14}}, "run_times": ["r²SCAN+rVV10 relaxation, perturbation theory with a field and Allen–Feldman sums in our DFT code (100 atoms): 477 s on 16 vCPUs (AMD EPYC)."]}